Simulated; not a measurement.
{"formula": "CO2", "space_group": "P4_2/mnm", "property": "relaxed structure and formation energy", "method": {"name": "r²SCAN+rVV10", "program": "dft", "known_error": "On crystals of molecules or chains in our tests, it missed measured formation enthalpies by 0.07 eV per atom and volumes by 3% on average. Its competing phases and elements may have used any of our builds. Put on one zero, their energies agreed within 0.13 meV per atom in nine of ten, but about one magnetic run in fifty ended in another state."}, "notes": ["A learned potential took the relaxation's first steps, and DFT finished it. No distortion of lower symmetry was looked for, except any that an order of spins or orbitals brings, so the crystal may be unstable against one.", "The hull is built from a list of measured and predicted phases of these elements, in the same method. Most of those were relaxed by a learned potential and then loosely by DFT, which in a few left the potential's cell as it was.", "The cohesive energy is relative to free atoms, and not to free molecules.", "The formation energy is relative to graphite and O₂ molecules.", "In a crystal of molecules, the gap in r²SCAN+rVV10 was typically 35 to 45% narrower than by G₀W₀ in our tests."], "values": {"formation_energy_eV_per_atom": -1.375, "energy_above_hull_meV_per_atom": 9, "cohesive_energy_eV_per_atom": 5.84, "band_gap_eV": 7.19, "gap_is_direct": false, "least_direct_gap_eV": 7.7, "density_g_per_cm3": 1.81, "volume_Å3_per_atom": 13.49, "magnetic_order": "none", "dimensions_of_bonding": 0, "is_polar": false, "nearest_neighbours_Å": {"C–O": 1.16}, "neighbours": {"C": "2 O at 1.16 Å (180° apart)", "O": "1 C at 1.16 Å"}, "lowest_mixture_of_other_formulas": [{"formula": "C3O7", "space_group": "P-1", "share_of_atoms": 0.952, "formation_energy_eV_per_atom": -1.226}, {"formula": "C", "share_of_atoms": 0.048}], "energy_above_that_mixture_meV_per_atom": -207}, "measured": ["Measured on CO2 (dry ice, Pa-3): density 1560 kg/m³.", "Measured on CO2 (solid, Pa-3): density 1.53 g/cm³.", "Measured on CO2 (cubic, Pa-3): density 1.56 g/cm³ (194 K).", "Measured on CO2 (Pa-3): volume 14.82 Å³/atom (150 K, diffraction)."], "structure": {"cell": {"a": 4.193, "c": 4.604}, "sites": [["C", "2a", 0, 0, 0], ["O", "4f", 0.1957, 0.1957, 0]], "relaxed_in": "r²SCAN+rVV10", "before_relaxation": {"source": "a calculated one from the Materials Project", "space_group": "P4_2/mnm", "cell": {"a": 4.227, "c": 4.688}, "sites": [["C", "2a", 0, 0, 0], ["O", "4f", 0.1952, 0.1952, 0]]}}, "notes_on_the_results": {"notes": ["The strongest bonds, judged by their lengths, form separate CO₂ groups, and the shortest contact between those is C–O at 2.92 Å.", "The crystal lies 9 meV per atom above another structure of this formula, a measured one (COD 9007643) in space group Pa-3. That structure has a formation energy of −1.384 eV per atom and 13.4 Å³ per atom, and is listed with 12 atoms in its primitive cell. It is made of separate CO₂ molecules with the same bonds as the crystal's. On its own mesh of k-points, that structure's gap is 7.5 eV in r²SCAN+rVV10.", "No moments survive from a start with parallel spins.", "The band gap is indirect, from A to Γ. The least direct gap lies at Γ."]}, "run_times": {"relaxation_and_ground_state": ["r²SCAN+rVV10 single point (6 atoms, 96 k-points, spin-polarised): 3 s on 4 vCPUs (Intel Xeon 6975P-C).", "r²SCAN+rVV10 relaxation, 2 runs (6 atoms): 6 s (96 k-points, 10 steps) and 7 s (490 k-points, 2 steps) on 4 vCPUs.", "r²SCAN+rVV10 single point with band energies, 2 runs (6 atoms, 108 k-points): 2 s (bands at 13 k-points) and 3 s (bands at 88 k-points) on 4 vCPUs.", "Together these used 84 vCPU-seconds."]}}